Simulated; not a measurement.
{"formula": "Cr3B7O13I", "space_group": "F-43c", "property": "refractive index and optical absorption", "method": {"name": "r²SCAN+U by independent particles, moved to HSE06's gap, without excitons, local fields, phonons or spin–orbit coupling", "program": "dft", "known_error": "We have no test on magnets, and in our tests on 54 other crystals with direct gaps over 1.2 eV, it missed the refractive index measured below the gap by 3% on average."}, "notes": ["In a magnet one shift for all transitions is crude, and those within an ion's own shell, which colour many such crystals, are missing. Its magnetic order, with its orbitals, has less symmetry than the given structure, and so adds to any difference between polarisations. Domains, or warmth, would average that part out. If p, d or f levels of I form a band edge, spin–orbit coupling mixes them, which can brighten a weak or forbidden transition, though not one that parity forbids.", "The onsets share the error of HSE06's gap. In our tests on 44 magnetic insulators of 3d metals, HSE06 missed the measured gap, mostly an edge of absorption, by 0.7 eV on average, and was usually too wide.", "The remaining notes are on the crystal's structure and ground state.", "In our tests on oxides, the gap in r²SCAN with a U missed measured ones by 0.5 eV on average, and was about as often too wide as too narrow.", "r²SCAN+U can choose the wrong magnetic order, or give one to a crystal that really has none."], "caution": "Some of these results are doubtful; see the notes after them.", "structure": {"cell": {"a": 12.191}, "sites": [["Cr", "24c", 0, 0.25, 0.25], ["B", "24d", 0.25, 0, 0], ["B", "32e", 0.0798, 0.0798, 0.0798], ["O", "8a", 0, 0, 0], ["O", "96h", 0.0193, 0.0958, 0.6795], ["I", "8b", 0.25, 0.25, 0.25]], "relaxed_in": "r²SCAN+U (U = 1 eV on Cr)", "starting_structure": "a measured one from the Crystallography Open Database"}, "values": {"refractive_index_at_long_wavelengths": 1.85, "electronic_permittivity": 3.41, "refractive_index_at_589_nm": 1.87, "abbe_number": 45, "onset_of_direct_absorption_at_1_per_μm_eV": 3.92, "onset_above_band_gap_eV": 0.08, "onset_of_direct_absorption_at_10_per_μm_eV": 5.78, "direct_absorption_at_589_nm_per_μm": 0, "efficiency_of_an_ideal_solar_cell_0.5_μm_thick_by_direct_absorption_percent": 0.1}, "ground_state": {"method": "r²SCAN+U", "program": "dft", "energy_above_hull_meV_per_atom": 0, "magnetic_order": "antiferromagnetic"}, "notes_on_the_results": {"notes": ["Every transition is moved up by 1.76 eV, which makes the least direct gap 3.88 eV, as in HSE06. The band gap in HSE06 is 3.84 eV, and without phonons nothing is absorbed between the two.", "The transition across r²SCAN+U's least direct gap, at L, is weak: its Kane energy 2|p|²/m is 0.04 eV, as a mean over polarisations. That is summed over the 3 transitions within about 0.03 eV of the lowest. The first transition at that point whose mean Kane energy is 1 eV or more lies 1.93 eV higher.", "The polarisations' onsets lie close together: their spread, from where one reaches 1 per μm to where all do, is 0.01 eV.", "Up to 11 eV, the mean ε₂, smoothed by 0.1 eV, has 5 peaks, of which the lowest in energy and the most prominent are 0.23 at 4.1 eV, 3.8 at 6.1 eV, 5.3 at 8.9 eV and 2.5 at 10.6 eV.", "The order of its spins splits polarisations that the given structure makes alike, so the spread of the onsets is unsure, and the birefringence may owe something to that order.", "The remaining notes are on the crystal's structure and ground state.", "The lowest calculated mixture of competing phases rests on the fitted energy of Cr, with which that metal's compounds are usually off by 0.1 eV for each of its atoms, and seldom by over 0.3. Alloys and other metal-rich compounds of Cr are left out in r²SCAN+U, and one of them might lower the mixture."]}, "run_times": {"this_property": ["HSE06 single point with band energies (48 atoms, 16 k-points, bands at 2 k-points, spin-polarised): 93 s on 16 vCPUs (AMD EPYC).", "r²SCAN+U single point with independent-particle optics (48 atoms, 5×5×5 k-mesh, 301 bands, k·p interpolation between the k-points, spin-polarised): 2.8 min on 16 vCPUs (AMD EPYC).", "r²SCAN+U single point with independent-particle optics (48 atoms, 5×5×5 k-mesh, 1 k-point for the optics, 92 empty bands, spin-polarised): 2.2 min on 16 vCPUs (AMD EPYC).", "Together these used 1.7 vCPU-hours."]}}